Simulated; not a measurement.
{"formula": "Ba5Fe4S11", "space_group": "Pmn2_1", "property": "a calculation that gave no result", "of": {"calculation": "a slab", "settings": {"faces": 3, "most_electrons": 3000, "hybrid_electrons": 1650, "states": true, "thickness": 12, "hybrid": true}, "face": "(0 1 0)", "cut": "1 of 2"}, "method": {"name": "a slab, for the crystal as relaxed in r²SCAN+rVV10", "program": "dft"}, "notes": ["The remaining notes are on the crystal's structure and ground state.", "Without a U, the gap in r²SCAN+rVV10 of a compound with moments on an open d shell can be several times too narrow.", "r²SCAN+rVV10 can choose the wrong magnetic order, or give one to a crystal that really has none."], "caution": "The crystal's structure or ground state is in some doubt; see the notes after the results.", "structure": {"cell": {"a": 16.023, "b": 7.24, "c": 8.852}, "sites": [["Ba", "2a", 0, 0.0283, 0], ["Ba", "4b", 0.1729, 0.5253, 0.241], ["Ba", "4b", 0.196, 0.9792, 0.6231], ["Fe", "2a", 0, 0.0448, 0.3853], ["Fe", "2a", 0, 0.385, 0.546], ["Fe", "4b", 0.117, 0.523, 0.8508], ["S", "2a", 0, 0.0892, 0.6383], ["S", "2a", 0, 0.3389, 0.2976], ["S", "2a", 0, 0.5817, 0.9752], ["S", "4b", 0.1174, 0.9345, 0.2904], ["S", "4b", 0.1184, 0.5402, 0.5957], ["S", "4b", 0.1726, 0.2555, 0.9292], ["S", "4b", 0.2023, 0.7473, 0.9232]], "relaxed_in": "r²SCAN+rVV10", "starting_structure": "a measured one from the Crystallography Open Database"}, "ground_state": {"method": "r²SCAN+rVV10", "program": "dft", "energy_above_hull_meV_per_atom": 0, "magnetic_order": "antiferromagnetic"}, "notes_on_the_results": {"notes": ["The slab of (0 1 0) gave no values. A run needed more time or memory than it was given.", "The remaining notes are on the crystal's structure and ground state.", "A non-collinear magnetic order, of which none was calculated, is likely to be lower.", "In its magnetic order, a distortion shifts atoms by up to 0.03 Å, which is averaged out in the structure that is given."]}, "run_times": {"this_calculation": ["The learned potential PET-OMat, first guess at the structure, which DFT may not use (80 atoms): 20 s on 4 vCPUs (AMD EPYC).", "The learned potential PET-OMat, screening and relaxations of candidate slabs, 6 runs: from 9 s (at most 96 atoms) to 13 min (at most 200 atoms, 8 faces) on 16 vCPUs, summing to 24 min.", "r²SCAN+rVV10 relaxation in a fixed cell, 2 runs (80 atoms, 4 k-points, spin-polarised, cell with vacuum): 1.7 min (7 steps) and 1.7 min (6 steps) on 16 vCPUs (AMD EPYC).", "r²SCAN+rVV10 relaxation in a fixed cell, 3 runs (160 atoms, spin-polarised, cell with vacuum): from 3.6 min (6 k-points, 5 steps) to 4.4 min (6 k-points, 7 steps) on 32 vCPUs (AMD EPYC), summing to 12 min.", "r²SCAN+rVV10 single point, 11 runs (spin-polarised): from 59 s (80 atoms, 4 k-points, cell with vacuum) to 7.6 min (160 atoms, 4 k-points, cell with vacuum) on 16 vCPUs (AMD EPYC), summing to 31 min.", "r²SCAN+rVV10 single point, 3 runs (240 atoms, spin-polarised, cell with vacuum): from 6.3 min (3 k-points) to 10 min (4 k-points) on 32 vCPUs, summing to 24 min.", "r²SCAN+rVV10 single point with band energies, 3 runs (spin-polarised): from 63 s (80 atoms, 9 k-points, bands at 1 k-point) to 19 min (160 atoms, 8 k-points, bands at 14 k-points, cell with vacuum) on 16 vCPUs (AMD EPYC), summing to 39 min.", "HSE06 single point (80 atoms, 2 k-points, spin-polarised): 1.9 min on 32 vCPUs (AMD EPYC).", "HSE06 single point, 2 runs (80 atoms, 4 k-points, spin-polarised, cell with vacuum): 16 to 17 min each on 16 vCPUs (AMD EPYC).", "r²SCAN+rVV10 single point, out of memory, 3 runs (240 atoms, spin-polarised, cell with vacuum): from 22 s to 24 s (both of those: 16 k-points) on 16 vCPUs, summing to 68 s.", "Together these used 55 vCPU-hours."]}}